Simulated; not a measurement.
{"formula": "Li3PuCl8", "space_group": "R-3m", "property": "refractive index and optical absorption", "method": {"name": "r²SCAN+rVV10 by independent particles, moved to HSE06's gap, without excitons, local fields, phonons or spin–orbit coupling", "program": "dft", "known_error": "We have no test on magnets, and in our tests on 54 other crystals with direct gaps over 1.2 eV, it missed the refractive index measured below the gap by 3% on average."}, "notes": ["Spin–orbit coupling, which is left out, splits a partly filled f shell, and may change the gap and this spectrum markedly.", "The onsets share the error of HSE06's gap. We have no test on such magnets, and in our tests on four magnetic dioxides of actinides HSE06 missed the measured gap by 0.3 eV on average.", "The remaining notes are on the crystal's structure and ground state.", "A partly filled 5f shell has several states in r²SCAN, and a calculation can end in one that is up to 0.1 eV per atom above the lowest, with another gap and another ranking of the magnetic orders.", "r²SCAN puts the filled 5f levels of plutonium too high and the empty ones too low, so the real gap may be much wider than r²SCAN's, as it was by 1.5 to 2 eV in our tests of three dioxides.", "r²SCAN+rVV10 can choose the wrong magnetic order, or give one to a crystal that really has none."], "caution": "Some of these results are doubtful; see the notes after them.", "values": {"refractive_index_at_long_wavelengths": 2.04, "electronic_permittivity": 4.16, "refractive_index_at_589_nm": 1.64, "refractive_index_at_589_nm_by_polarisation": {"across c": 1.56, "along c": 1.8}, "birefringence_at_long_wavelengths": 0.043, "birefringence_at_589_nm": 0.246, "abbe_number": null, "onset_of_direct_absorption_at_1_per_μm_eV": 1.12, "onset_above_band_gap_eV": 0.02, "onset_of_direct_absorption_at_10_per_μm_eV": 1.42, "direct_absorption_at_589_nm_per_μm": 5.1, "efficiency_of_an_ideal_solar_cell_0.5_μm_thick_by_direct_absorption_percent": 28.6}, "structure": {"cell": {"a": 7.485, "c": 17.187}, "sites": [["Li", "9d", 0.5, 0, 0.5], ["Pu", "3b", 0, 0, 0.5], ["Cl", "6c", 0, 0, 0.2298], ["Cl", "18h", 0.1575, 0.8425, 0.5855]], "relaxed_in": "r²SCAN+rVV10", "starting_structure": "a calculated one from the Alexandria database"}, "ground_state": {"method": "r²SCAN+rVV10", "program": "dft", "energy_above_hull_meV_per_atom": 102, "magnetic_order": "antiferromagnetic", "kind_of_order_is_decided_in_this_method": false}, "notes_on_the_results": {"notes": ["Every transition is moved up by 0.77 eV, which makes the least direct gap 1.12 eV, as in HSE06. That is also its band gap, to within 0.02 eV.", "The transition across r²SCAN+rVV10's least direct gap is forbidden or nearly so: its Kane energy 2|p|²/m is under 0.01 eV. No transition at that point up to 3.0 eV higher has a mean Kane energy of 1 eV.", "Some polarisation reaches 1 per μm at 1.12 eV, and at 1.32 eV all of them do, a spread of 0.20 eV. By axis, it is first reached at 1.32 eV across c and 1.12 eV along c. In between, the strongest absorption falls back to 1.0 per μm, at 1.20 eV.", "Up to 8 eV, the mean ε₂, smoothed by 0.1 eV, has 5 peaks, of which the lowest in energy and the most prominent are 2.3 at 1.5 eV, 3.9 at 4.7 eV, 1.9 at 6.1 eV and 2.6 at 6.9 eV.", "Light of 589 nm lies above the direct gap, so the index there is the real part of a complex one, which we haven't tested and which can change fast with the wavelength. The mean index rises by 0.1805 from 656 to 486 nm, for an Abbe number of 3.5, which doesn't count, since the crystal absorbs at or near those wavelengths.", "The mean indices, the absorption, its onsets and the efficiency are from n and k averaged over the three principal polarisations, whose permittivities are the eigenvalues of the complex tensor. The electronic permittivity is the mean of those eigenvalues in the static limit, and so needn't be the mean index squared. At 589 nm the three polarisations have indices of 1.56, 1.56 and 1.80, and coefficients 4πk/λ of 6.2, 6.2 and 3.0 per μm. Where the polarisations differ much, a real film or powder can be far from their mean, depending on its grains' size and orientation.", "Sunlight (AM1.5G) offers 44.1 mA/cm² above the band gap of 1.11 eV, of which a film 500 nm thick on a mirror, with no reflection at its front, absorbs 38.3. With only the radiative loss of a perfect absorber with that gap, a film's efficiency would be 28.6%. That is as uncertain as the absorption near the edge.", "The shift exceeds the gap that it corrects, so the strength of the absorption near the edge is uncertain. Where that absorption is strong, the index is uncertain too, even at long wavelengths. A first run for the spectrum, which isn't listed, settled in another electronic state. It was repeated from the ground state's saved density, and its time includes finding that density again. That density is from an SCF without the optical output, with a smearing of 0.05 eV, starting moments of up to 3.22 μB (the ground state's reach 3.22) and the setting mixing: {negative_modes: turned}. The listed iterations are the optical run's alone. The same happened to the run for the transitions at the least direct gap. In a magnet one shift for all transitions is crude, and those within an ion's own shell, which colour many such crystals, are missing. Local fields would lower the index and the absorption most for light polarised perpendicular to its layers. In our tests on four layered semiconductors, that index less the one within the layers was 0.2 to 0.6 too high, so a large birefringence may be half the real one, and a small one many times too small or of the wrong sign. With Pu, spin–orbit coupling could lower the edge by anything from almost nothing to about 1.2 eV, and no value from this spectrum is corrected for that. If p, d or f levels of Pu form a band edge, spin–orbit coupling mixes them, which can brighten a weak or forbidden transition, though not one that parity forbids, and can shrink the spread between polarisations. r²SCAN+rVV10 misplaces the f levels of Pu, so the transitions from or to them are unreliable.", "The remaining notes are on the crystal's structure and ground state.", "The crystal's relaxation began in space group C2/m with 12 atoms in the primitive cell, and ended within 0.03 Å of the higher symmetry of space group R-3m.", "The ground state's moments on plutonium are the spins alone, without the orbital moments that spin–orbit coupling brings. The real moments on plutonium, and their order, may be quite different, or they may vanish.", "The magnetic order is undecided, since the states that were compared may fill their orbitals differently."]}, "run_times": {"this_property": ["HSE06 single point with band energies (24 atoms, 15 k-points, bands at 9 k-points, spin-polarised): 24 min on 16 vCPUs (Intel Xeon).", "PBEsol+U single point, 2 runs (24 atoms, 4 k-points, spin-polarised): 13 to 17 s each on 4 vCPUs (Intel Xeon).", "PBEsol+U search for the lowest filling of the orbitals (24 atoms, 4 k-points, spin-polarised, light settings): 1.8 min on 4 vCPUs (Intel Xeon).", "HSE06 single point (24 atoms, 15 k-points, spin-polarised): 18 min on 16 vCPUs (AMD EPYC).", "r²SCAN+rVV10 single point with independent-particle optics, 2 runs (24 atoms, 32 k-points, spin-polarised): 2.6 min (1 k-point for the optics, 54 empty bands) and 25 min (127 empty bands, k·p interpolation between the k-points) on 16 vCPUs (Intel Xeon).", "Together these used 19 vCPU-hours."]}}